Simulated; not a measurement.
{"formula": "Zn4TeSe3", "space_group": "P-43m", "property": "vacancy", "of": {"defect": "Te vacancy", "charge": 0}, "method": {"name": "r²SCAN+rVV10 supercell, relaxed in a fixed cell", "program": "dft", "known_error": "In 25 pure metals the vacancy's energy was 0.3 eV from the measured one on average and up to 1.1 eV off, and five vacancies other than O's in compounds with a gap were 0.2 to 1.1 eV too low; no alloy or metallic compound was checked, and of magnetic compounds only two oxides, whose O vacancies were 0.3 and 0.9 eV too high."}, "notes": ["It is in a supercell of 64 atoms that repeats every 11.5 Å.", "In the compound the chemical potential of Te is at most its element's, and wherever it is lower, the vacancy costs less by as much.", "Only the neutral defect was calculated, though in a crystal with a gap a charged one may cost less.", "The values leave out spin–orbit coupling.", "The remaining notes are on the crystal's structure and ground state.", "The gap in r²SCAN+rVV10 is typically 20 to 30% too narrow, by our tests.", "With spin–orbit coupling a gap in r²SCAN+rVV10 is usually too narrow, so it needn't be nearer the real one than the gap without."], "values": {"formation_energy_with_its_atom_put_in_its_element_eV": 3.38, "the_same_with_no_atom_moved_eV": 4.33, "element_as": "trigonal Te (space group P3_121)", "change_of_net_moment_muB": 0.0}, "structure": {"cell": {"a": 5.754}, "sites": [["Zn", "4e", 0.2591, 0.2591, 0.2591], ["Te", "1a", 0, 0, 0], ["Se", "3c", 0, 0.5, 0.5]], "relaxed_in": "r²SCAN+rVV10", "starting_structure": "an ordered model of a disordered alloy, made by putting other elements into a structure from the Materials Project or the Crystallography Open Database and relaxing it with the learned potential PET-OMat"}, "ground_state": {"method": "r²SCAN+rVV10", "program": "dft", "energy_above_hull_meV_per_atom": 20, "magnetic_order": "none"}, "notes_on_the_results": {"notes": ["Relaxing moves the nearest atoms: 4 Zn by between 0.79 Å inwards and 0.19 Å outwards. The only distance that shortens by 0.4 Å or more, to under 3.6 Å, is Zn–Zn, from 4.22 to 2.57 Å.", "The crystal's gap in r²SCAN+rVV10 is 1.57 eV, and the vacancy leaves no level deep in it, and no free electrons or holes. Its filled levels lie in the valence band or near it, so any electrons that it frees lie that low, which doesn't rule out a deep donor.", "A learned potential (PET-OMat) gave DFT its first guess. It also pushed the atoms around this vacancy to look for other minima, and found two low ones. One of those led DFT to the form that counts. Such a search can miss a still lower one. Also relaxed: the same site from its first guess, 0.16 eV higher (its largest move is Zn's 0.50 Å and its shortest new contact is Zn–Zn at 3.39 Å)."]}, "run_times": {"this_property": ["The learned potential PET-OMat, relaxations of a supercell with a vacancy (63 atoms, 1 defect position): 30 s on 16 vCPUs (Intel Xeon).", "r²SCAN+rVV10 relaxation in a fixed cell, 5 runs (4 k-points): from 22 s (63 atoms, 4 steps) to 48 s (63 atoms, 7 steps) on 16 vCPUs (AMD EPYC), summing to 2.5 min.", "r²SCAN+rVV10 single point, 10 runs (63 atoms): from 22 s (4 k-points, spin-polarised) to 89 s (3×3×3 k-mesh) on 16 vCPUs (AMD EPYC), summing to 5.7 min.", "r²SCAN+rVV10 single point, 2 runs: 14 s (8 atoms, 6×6×6 k-mesh) and 40 s (63 atoms, 4 k-points) on 4 vCPUs (AMD EPYC).", "Together these used 2.4 vCPU-hours.", "Its runs, timed or not, include those on the perfect crystal, but not any shared ones behind its element's energy."]}}